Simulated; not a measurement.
{"formula": "La4RhPd3", "space_group": "Pmm2", "property": "plasma frequency and Fermi velocity", "method": {"name": "r²SCAN", "program": "The DFT code and BoltzTraP2 26.3.1", "known_error": "In our tests on 28 metals, its plasma frequencies missed the measured ones by 13% in the median and were mostly too high, most of all in the magnets Fe and FeSn, at 1.7 and 2.6 times the measured."}, "notes": ["BoltzTraP2 interpolated the bands from 456 irreducible k-points. The sums over the Fermi surface are at 300 K, without spin–orbit coupling. The plasma frequency is Drude's, unscreened. All electrons are taken to have one mean free path λ, which isn't calculated. Correlations that make electrons heavier are left out."], "structure": {"cell": {"a": 3.972, "b": 4.604, "c": 10.972}, "sites": [["La", "1a", 0, 0, 0], ["La", "1b", 0, 0.5, 0.2801], ["La", "1c", 0.5, 0, 0.5213], ["La", "1d", 0.5, 0.5, 0.7847], ["Rh", "1a", 0, 0, 0.7481], ["Pd", "1b", 0, 0.5, 0.5618], ["Pd", "1c", 0.5, 0, 0.2343], ["Pd", "1d", 0.5, 0.5, 0.0629]], "relaxed_in": "r²SCAN", "starting_structure": "a calculated one from the Alexandria database"}, "values": {"plasma_frequency_eV": 4.12, "rms_fermi_velocity_1e5_m_per_s": 5.06, "resistivity_times_mean_free_path_1e-16_ohm_m2": 15.4, "lowest_plasma_frequency_eV": 3.4, "highest_plasma_frequency_eV": 4.6, "resistivity_times_mean_free_path_along_best_axis_1e-16_ohm_m2": 12.4, "resistivity_times_mean_free_path_along_worst_axis_1e-16_ohm_m2": 22.8}, "ground_state": {"method": "r²SCAN", "program": "dft", "energy_above_hull_meV_per_atom": 3, "magnetic_order": "none"}, "notes_on_the_results": {"notes": ["The plasma frequency is 4.60 eV along b, 4.27 along a and 3.40 along c, with a root mean square of 4.12. On their own k-mesh, these sums have 0.64 states per eV and atom at the Fermi level.", "The resistivity times λ is 12.4 × 10⁻¹⁶ Ω m² along b, 14.2 along a and 22.8 along c, with a harmonic mean of 15.4."]}, "run_times": {"this_property": ["r²SCAN single point with band energies (8 atoms, 240 k-points, bands at 72 k-points): 36 s on 4 vCPUs (Intel Xeon).", "r²SCAN single point with band energies, 4 runs (8 atoms, 240 k-points): from 19 s (bands at 195 k-points) to 35 s (bands at 320 k-points) on 16 vCPUs (AMD EPYC), summing to 1.9 min.", "BoltzTraP2, band interpolation and Boltzmann transport, 3 runs (8 atoms, 6 bands): from 4 s (72 irreducible k-points) to 5 s (456 irreducible k-points) on 4 vCPUs (AMD EPYC), summing to 14 s.", "Together these used 34 vCPU-minutes."]}}